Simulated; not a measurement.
{"formula": "LaScPd4", "space_group": "Cmcm", "property": "relaxed structure and formation energy", "method": {"name": "r²SCAN", "program": "dft", "known_error": "On alloys and other crystals with few anions or none in our tests, it missed measured formation enthalpies by 0.05 eV per atom and volumes by 1.5% on average. Its competing phases and elements may have used any of our builds. Put on one zero, their energies agreed within 0.13 meV per atom in nine of ten, but about one magnetic run in fifty ended in another state."}, "notes": ["A learned potential took the relaxation's first steps, and DFT finished it. No distortion of lower symmetry was looked for, except any that an order of spins or orbitals brings, so the crystal may be unstable against one.", "The hull is built from a list of measured and predicted phases of these elements, in the same method. Most of those were relaxed by a learned potential and then loosely by DFT, which in a few left the potential's cell as it was.", "In our tests the cohesive energies of 22 transition metals missed by 0.4 eV per atom on average, and a compound carries its elements' errors in proportion.", "The states at the Fermi level are averaged over about 0.1 eV.", "A label such as Pd1 counts that element's sites, in the structure's order.", "The formation energy is relative to double hcp La, hcp Sc (ferromagnetic in r²SCAN, unlike the real metal; the moments lower that metal by about 40 meV per Sc atom) and fcc Pd (ferromagnetic in r²SCAN, unlike the real metal; the moments lower that metal by about 10 meV per Pd atom).", "Our list of phases has no other structure of this formula, so none was compared."], "structure": {"cell": {"a": 4.128, "b": 19.819, "c": 5.605}, "sites": [["La", "4c", 0, 0.2835, 0.25], ["Sc", "4c", 0, 0.5712, 0.25], ["Pd", "4a", 0, 0, 0], ["Pd", "4c", 0, 0.4324, 0.25], ["Pd", "8f", 0, 0.1406, 0.0021]], "relaxed_in": "r²SCAN", "before_relaxation": {"source": "a calculated one from the Alexandria database", "space_group": "Cmcm", "cell": {"a": 4.161, "b": 19.849, "c": 5.662}, "sites": [["La", "4c", 0, 0.282, 0.25], ["Sc", "4c", 0, 0.5714, 0.25], ["Pd", "4a", 0, 0, 0], ["Pd", "4c", 0, 0.4316, 0.25], ["Pd", "8f", 0, 0.1417, 0.0017]]}}, "values": {"formation_energy_eV_per_atom": -0.831, "energy_above_hull_meV_per_atom": 61, "cohesive_energy_eV_per_atom": 4.89, "band_gap_eV": 0.0, "states_at_fermi_level_per_eV_per_atom": 0.35, "unenhanced_sommerfeld_coefficient_mJ_per_K2_per_mol_of_atoms": 0.83, "density_g_per_cm3": 8.83, "volume_Å3_per_atom": 19.11, "magnetic_order": "none", "dimensions_of_bonding": 3, "is_polar": false, "nearest_neighbours_Å": {"Sc–Pd": 2.75, "Pd–Pd": 2.78, "La–Pd": 2.92}, "neighbours": {"La": "7 Pd (4 at 2.92, 1 at 2.95 and 2 at 3.15 Å) and 4 La at 3.72 Å", "Sc": "11 Pd at 2.75 to 2.87 Å", "Pd1": "8 Pd (2 at 2.79, 2 at 2.80 and 4 at 2.83 Å) and 4 Sc at 2.87 Å [cuboctahedron]", "Pd2": "3 Sc (1 at 2.75 and 2 at 2.80 Å), 8 Pd (4 at 2.83 and 4 at 2.89 Å) and 1 La at 2.95 Å [cuboctahedron]", "Pd3": "5 Pd at 2.78 to 2.89 Å, 2 Sc at 2.84 Å and 3 La (2 at 2.92 and 1 at 3.15 Å)"}, "shortest_distances_of_other_pairs_Å": {"Sc–Sc": 3.98}, "lowest_mixture_of_other_formulas": [{"formula": "Sc2Pd5", "space_group": "Pnma", "share_of_atoms": 0.467, "formation_energy_eV_per_atom": -0.899, "structure_is_by_analogy": true}, {"formula": "La3Pd5", "space_group": "Fdd2", "share_of_atoms": 0.444, "formation_energy_eV_per_atom": -0.879, "structure_is_by_analogy": true}, {"formula": "Sc3Pd5", "space_group": "Cmcm", "share_of_atoms": 0.089, "formation_energy_eV_per_atom": -0.917, "structure_is_from": "OQMD"}], "energy_above_that_mixture_meV_per_atom": 61}, "notes_on_the_results": {"notes": ["No lower state came from starting with parallel spins."]}, "run_times": {"relaxation_and_ground_state": ["The learned potential PET-MAD, first guess at the structure, which DFT may not use (12 atoms): 14 s on 4 vCPUs (Intel Xeon).", "r²SCAN single point, 2 runs (12 atoms): 19 s (189 k-points, light settings) and 30 s (40 k-points, spin-polarised) on 4 vCPUs (Intel Xeon).", "r²SCAN single point, 3 runs (12 atoms): from 7 s to 22 s (both of those: 189 k-points, spin-polarised, light settings) on 16 vCPUs, summing to 38 s.", "r²SCAN relaxation (12 atoms, 160 k-points, 5 steps): 10 s on 16 vCPUs (AMD EPYC).", "r²SCAN single point with band energies (12 atoms, 200 k-points, bands at 186 k-points): 30 s on 16 vCPUs (Intel Xeon).", "Together these used 25 vCPU-minutes."]}}